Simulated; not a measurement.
{"formula": "Y3Mg3CuAuGa", "space_group": "P-6", "property": "plasma frequency and Fermi velocity", "method": {"name": "r²SCAN", "program": "The DFT code and BoltzTraP2 26.3.1", "known_error": "In our tests on 28 metals, its plasma frequencies missed the measured ones by 13% in the median and were mostly too high, most of all in the magnets Fe and FeSn, at 1.7 and 2.6 times the measured."}, "notes": ["BoltzTraP2 interpolated the bands from 126 irreducible k-points. The sums over the Fermi surface are at 300 K, without spin–orbit coupling. The plasma frequency is Drude's, unscreened. All electrons are taken to have one mean free path λ, which isn't calculated. Correlations that make electrons heavier are left out."], "values": {"plasma_frequency_eV": 3.38, "rms_fermi_velocity_1e5_m_per_s": 4.06, "resistivity_times_mean_free_path_1e-16_ohm_m2": 19.5, "lowest_plasma_frequency_eV": 1.98, "highest_plasma_frequency_eV": 5.15, "resistivity_times_mean_free_path_along_best_axis_1e-16_ohm_m2": 8.19, "resistivity_times_mean_free_path_along_worst_axis_1e-16_ohm_m2": 62.8}, "structure": {"cell": {"a": 7.614, "c": 3.985}, "sites": [["Y", "3j", 0.0059, 0.4142, 0], ["Mg", "3k", -0.0018, 0.758, 0.5], ["Cu", "1a", 0, 0, 0], ["Au", "1d", "1/3", "2/3", 0.5], ["Ga", "1f", "2/3", "1/3", 0.5]], "relaxed_in": "r²SCAN", "starting_structure": "a calculated one from the Open Quantum Materials Database"}, "ground_state": {"method": "r²SCAN", "program": "dft", "energy_above_hull_meV_per_atom": 13, "magnetic_order": "none"}, "notes_on_the_results": {"notes": ["The plasma frequency is 1.98 eV in the ab plane and 5.15 along c, with a root mean square of 3.38. On their own k-mesh, these sums have 0.59 states per eV and atom at the Fermi level.", "The resistivity times λ is 62.8 × 10⁻¹⁶ Ω m² in the ab plane and 8.19 along c, with a harmonic mean of 19.5."]}, "run_times": {"this_property": ["r²SCAN single point with band energies (9 atoms, 250 k-points, bands at 56 k-points): 20 s on 4 vCPUs (AMD EPYC).", "r²SCAN single point with band energies, 2 runs (9 atoms, 250 k-points): 13 s (bands at 126 k-points) and 20 s (bands at 320 k-points) on 16 vCPUs (AMD EPYC).", "BoltzTraP2, band interpolation and Boltzmann transport, 2 runs (9 atoms, 6 bands): 6 s (56 irreducible k-points) and 7 s (126 irreducible k-points) on 4 vCPUs (AMD EPYC).", "Together these used 11 vCPU-minutes."]}}